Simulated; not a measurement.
{"formula": "La5In2", "space_group": "Ibam", "property": "relaxed structure and formation energy", "method": {"name": "r²SCAN", "program": "dft", "known_error": "On alloys and other crystals with few anions or none in our tests, it missed measured formation enthalpies by 0.05 eV per atom and volumes by 1.5% on average. Its competing phases and elements may have used any of our builds. Put on one zero, their energies agreed within 0.13 meV per atom in nine of ten, but about one magnetic run in fifty ended in another state."}, "notes": ["A learned potential took the relaxation's first steps, and DFT finished it. No distortion of lower symmetry was looked for, except any that an order of spins or orbitals brings, so the crystal may be unstable against one.", "The hull is built from a list of measured and predicted phases of these elements, in the same method. Most of those were relaxed by a learned potential and then loosely by DFT, which in a few left the potential's cell as it was.", "The states at the Fermi level are averaged over about 0.1 eV.", "A label such as La1 counts that element's sites, in the structure's order.", "The formation energy is relative to double hcp La and tetragonal In.", "Our list of phases has no other structure of this formula, so none was compared."], "caution": "Some of these results are doubtful; see the notes after them.", "values": {"formation_energy_eV_per_atom": -0.4, "energy_above_hull_meV_per_atom": 36, "cohesive_energy_eV_per_atom": 3.89, "band_gap_eV": 0.0, "states_at_fermi_level_per_eV_per_atom": 0.95, "unenhanced_sommerfeld_coefficient_mJ_per_K2_per_mol_of_atoms": 2.24, "density_g_per_cm3": 6.5, "volume_Å3_per_atom": 33.72, "magnetic_order": "antiferromagnetic", "kind_of_order_is_decided_in_this_method": false, "net_moment_μB_per_formula_unit": 0.0, "dimensions_of_bonding": 3, "is_polar": false, "nearest_neighbours_Å": {"La–In": 3.3, "La–La": 3.5}, "neighbours": {"La1": "8 La (2 at 3.50, 4 at 3.66 and 2 at 3.72 Å) and 4 In at 3.51 Å [distorted cuboctahedron]", "La2": "4 In (2 at 3.39 and 2 at 3.40 Å) and 7 La (5 at 3.50 to 3.72 and 2 at 4.20 Å)", "La3": "4 In (1 at 3.30, 1 at 3.48 and 2 at 3.62 Å) and 7 La at 3.55 to 4.20 Å", "In": "10 La at 3.30 to 3.62 Å"}, "lowest_mixture_of_other_formulas": [{"formula": "La3In", "space_group": "P6_3/mmc", "share_of_atoms": 0.714, "formation_energy_eV_per_atom": -0.392, "structure_is_by_analogy": true}, {"formula": "La5In3", "space_group": "I4/mcm", "share_of_atoms": 0.286, "formation_energy_eV_per_atom": -0.547, "structure_is_by_analogy": true}], "energy_above_that_mixture_meV_per_atom": 36}, "structure": {"cell": {"a": 8.675, "b": 15.528, "c": 7.009}, "sites": [["La", "4a", 0, 0, 0.25], ["La", "8g", 0, 0.2394, 0.25], ["La", "8j", 0.1612, 0.417, 0], ["In", "8j", 0.2321, 0.626, 0]], "relaxed_in": "r²SCAN", "before_relaxation": {"source": "a calculated one from the Alexandria database", "space_group": "Ibam", "cell": {"a": 8.593, "b": 15.629, "c": 6.983}, "sites": [["La", "4a", 0, 0, 0.25], ["La", "8g", 0, 0.2382, 0.25], ["La", "8j", 0.1625, 0.417, 0], ["In", "8j", 0.2311, 0.6259, 0]]}}, "notes_on_the_results": {"notes": ["The La₃In in the mixture lies 6 meV per atom below a measured form, which is in space group Pm-3m (COD 1538828).", "The relaxed crystal is itself among the listed phases, one from Alexandria.", "The magnetic order is undecided, since the lowest states are too close to rank with confidence. DFT often gives a metal weak moments that the real one lacks, so this one's may not be real."]}, "run_times": {"relaxation_and_ground_state": ["The learned potential PET-MAD, first guess at the structure, which DFT may not use (14 atoms): 15 s on 4 vCPUs (AMD EPYC).", "r²SCAN single point, 2 runs (14 atoms): 16 s (75 k-points, light settings) and 36 s (24 k-points, spin-polarised) on 4 vCPUs (AMD EPYC).", "r²SCAN single point, 16 runs: from 14 s (14 atoms, 75 k-points, spin-polarised, light settings) to 4.4 min (28 atoms, 128 k-points, spin-polarised) on 16 vCPUs, summing to 19 min.", "r²SCAN relaxation, 2 runs (14 atoms, 96 k-points, spin-polarised, 11 steps): 2.5 to 2.9 min each on 16 vCPUs (AMD EPYC).", "r²SCAN single point with band energies (28 atoms, 128 k-points, bands at 102 k-points, spin-polarised): 5.2 min on 16 vCPUs (AMD EPYC).", "Together these used 8.1 vCPU-hours."]}}